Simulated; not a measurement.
{"title": "A matched pair for the selective deposition of HfO₂: HfI₄, with AcOH as the inhibitor, on Cu(111) and on SiO₂", "precursor": "HfI₄ [hafnium tetraiodide]", "inhibitor": "AcOH [acetic acid]", "co-reactant": "H₂O [water]", "series": ["Selective deposition: each precursor, after AcOH [acetic acid], on two surfaces. The first is bare Cu(111), and the second is amorphous SiO₂ with 4.1 OH per nm²", "Selective deposition: HfI₄ [hafnium tetraiodide], after each inhibitor, on two surfaces. The first is bare Cu(111), and the second is amorphous SiO₂ with 4.1 OH per nm²"], "method": "Plane-wave PAW DFT, on periodic slabs. Learned potentials quenched any glass and proposed the poses and paths, and r²SCAN+rVV10 refined the lowest, so it gives the structures, bond lengths and charges. The other functionals' energies are single points on those structures, with hybrids only where the slab has a gap. A lower pose or path may exist, and only a few sorts of first reaction were searched. On a layer those were up to three sorts at what is left of the surface, and one attack on the inhibitor.", "known_errors": "Such calculations failed our test of whether they predict a measured selectivity. A kinetic rule, which we fixed beforehand, turned their energies into a call of growth on one surface, on the other, or with no selectivity. It was right for 22 of 50 published cases (44%), where always saying “no selectivity” is right for 25. Of the 25 selective cases it got 6 and had 3 backwards, and it called 9 of the other 25 selective. Where all the functionals agreed it was right for 19 of 38. On 24 further cases it got 11, as does that same guess. This tests the slabs, the energies and that rule together, and says nothing of any one energy's accuracy. The simpler comparisons of rates that are given here weren't tested themselves, and neither they nor the methods' agreement should be read as a forecast of whether or where a film grows. Each surface is one small, ideal patch, which is taken to stay as it is. A rate is that of the most reactive site that was found, however scarce, so a face with few such sites can seem as reactive as one with many. Steps, grain boundaries, dirt, later reactions, the precursor's decomposition in the gas and the growth of nuclei are left out, so a ratio of first steps' rates isn't a film's selectivity. This method's transition states missed our check against measurements: r²SCAN+rVV10 put 18 of 19, mostly of small molecules on silicon and metals, lower against the gas than experiments do, and was off by 0.38 eV on average (76% of their mean size, or 3.7 decades in a rate at 250 °C), and rev-vdW-DF2 by 0.30 eV (59%). A second check judged r²SCAN+rVV10's mean errors by pass marks that we fixed beforehand. Its measurements are mostly of small molecules, and its desorptions mostly of weakly bound ones, near 200 K. The 55 free-energy barriers to desorption from metals were 22% off, mostly too high, which passes, but is no better than guessing one value for all (rev-vdW-DF2 was 30% off, mostly too low, and misses). Without Au and Ag r²SCAN+rVV10's error is 32%, which would miss. The 31 on bare oxides and graphite were 18% off, which passes (rev-vdW-DF2 was 29% off, and misses). The 20 prefactors of desorption were 1.5 decades off, mostly too high, which only just passes, but is no better than guessing one value for all. The 16 free-energy barriers to a first reaction on metals were 26% off, mostly too low, which misses (rev-vdW-DF2 was 26% off, mostly too low, and misses). The 14 free-energy barriers to a layer's decomposition on metals were 51% off, mostly too high, which misses, and is no better than guessing one value for all (rev-vdW-DF2 was 50% off, and misses). The worst was four times too high, in a perfect layer that left its fragments no free site, and 3 more layers gave no value. The 10 chances that a precursor reacts at a collision were 4.2 decades off, too high in 8, which misses, and is no better than guessing one value for all (rev-vdW-DF2 was 4.0 decades off, too high in 8, and misses). About half of those references are our estimates from the dose that saturates a face, whereas the calculation is for its best site. The 12 chances that H₂ or CH₄ reacts at a collision with a metal were 1.6 decades off, too high in 12, which passes (rev-vdW-DF2 was 1.0 decades off, too high in 10, and passes). The 43 full layers' densities were 27% off, which misses. On metals the outcome was right for 42 of 43 molecules that react on heating, and 18 of 27 that leave whole, which misses. Another 5 of its slowest cases hadn't ended. No rate was checked for a precursor of Mo, Ru or Hf, on a native oxide, or for any precursor on a layer. The SiO₂ slab isn't in its lowest form. The values here count from the slab as it was prepared, unless they say otherwise.", "definitions": "Energies are electronic ones, in eV, with no zero-point term. A binding energy, a top and a reaction energy count from the surface and the molecule apart, and are negative where they lie lower. A reaction's top is its highest saddle, or what stands in for one, and its products may lie higher still. Its barrier is that top above the whole molecule's bound state, as it's given. No barrier was searched between that state and the gas or a path's start, so the desorption barrier is taken as the binding's size. A reaction's values are those of the site where its path was followed, and its product may lie lower at another. A table of the fastest reaction's rates takes each method's own fastest at each temperature. But on a layer each reaction's way in from the gas was followed too, and gives the top where it's the harder step. A layer's loss counts from the intact layer, with any co-reactant apart. It's that of one of the better-held molecules, so a weaker one may go sooner, and the last ones later. A method that has no value for it is given r²SCAN+rVV10's in the fates. Those and the uptakes are a freshly dosed layer's, before any co-reactant. A star marks what is bound to the surface, and ·H a molecule or ligand that has taken up a hydrogen.", "rates": {"about": "Rates are by transition-state theory, from each named method's energies on r²SCAN+rVV10's structures, with a value for each temperature. The spread is the range of the methods' logarithms. rev-vdW-DF2 and optB88-vdW are close kin, so their agreement shows little. Gases are ideal, with their translation, rigid rotation, symmetry number and spin. Calculated vibrations are r²SCAN+rVV10's harmonic ones, of the whole molecule and of the surface's light atoms that it engages. A small imaginary one counts as real, and any under 50 cm⁻¹ is raised to that. Vibrations from the clean face are r²SCAN+rVV10's harmonic ones for the same sort of state without the inhibitor, so they leave out any entropy that crowding takes. Estimated vibrations come from a rule of ours, which turns a gas's rigid motions into soft vibrations and is fitted to calculated ones, so their prefactors are only typical ones. On 919 calculated states, most of them outside that fit, it misses the free energy's thermal part by 12% on average (about 13-fold in a rate at 280 °C), and by far more with bulky ligands, so it's shifted to match a like calculated state where there is one. Every site is taken to cover 0.2 nm², to match the calculated one, to ignore its neighbours and to trap each molecule that strikes it while it's empty. Desorption follows from that by detailed balance. “At once” marks a constant over kT/h, about 10¹³ s⁻¹, where this theory fails and no spread is given. A reaction's rate is how fast an unreacted site is converted for good, if that were its only reaction. A product can fall back until its by-product leaves, or until a further step uses it up, which is assumed to take a second. Only the time that a site spends unreacted is counted, so a rate can exceed that step's. A layer's group that leaves as a molecule counts as lost only once it's in the gas. An H atom that splits off an arriving molecule on a metal is assumed not to return. The rate includes the wait for a molecule, so it can't exceed the collisions, and methods that all reach that limit may still differ on the barrier. Tunnelling, other conformers and a weakly bound molecule's free gliding are left out, so the spread isn't the whole error. These are single steps on an ideal face, and not rates of growth.", "celsius": [150, 250, 350], "pressures_Pa": {"precursor": 10, "inhibitor": 100, "co-reactant": 100}}, "surfaces": {"Cu(111)": {"is": "bare Cu(111)", "work_function_eV": {"r²SCAN+rVV10": 4.93}}, "SiO₂": {"is": "amorphous SiO₂ with 4.1 OH per nm²", "note": "This is one patch of 1.5 nm² of one glass, whose sites differ from each other and from other patches'. It has strained small rings, and hollows about 5 Å deep.", "its_form_here": "These are the values of another form of the surface, 0.02 eV below the prepared one in r²SCAN+rVV10, to which it relaxed once a molecule was taken off.", "slab's_band_edges_from_the_vacuum_eV": {"r²SCAN+rVV10": {"highest_filled": -7.92, "lowest_empty": -1.74}, "HSE06-D3(BJ)": {"highest_filled": -8.86, "lowest_empty": -1.55}}}}, "precursor_on_the_clean_surfaces": {"Cu(111)": {"cell": "0.88 nm², 64 atoms before the gas, 4×4 k-points and 510 eV", "whole_molecule": {"held_by": "7 bonds between its Hf and the face's Cu and 8 bonds between its I and the face's Cu", "shortest_distances_Å": {"its Hf to the face's Cu": 2.39, "its I to the face's Cu": 2.74}, "its_most_stretched_bond": "Hf–I, by 10%", "bader_charge_of_the_bound_molecule_e": -0.05, "binding_energy_eV": {"r²SCAN+rVV10": -2.83, "rev-vdW-DF2": -2.14, "optB88-vdW": -2.1, "spread": "0.73 eV (26%)"}, "vibrations": "calculated", "desorption": {"log10_prefactor_per_second_at_250_C": 17.4, "log10_rate_constant_per_second": {"r²SCAN+rVV10": [-15.0, -8.8, -4.6], "rev-vdW-DF2": [-6.8, -2.1, 1.0], "optB88-vdW": [-6.3, -1.8, 1.3], "spread": [8.7, 7.0, 5.9]}}}, "fastest_reaction_by_r²SCAN+rVV10_at_250_C": {"equation": "HfI₄ → HfI₃* + I*", "doubts": ["Some of these results are doubtful; see the notes after them."], "sort": "scission of its Hf–I bond", "lengths_at_its_top_Å": {"Hf–I, parting": 3.89}, "bader_charge_of_the_gas's_atoms_at_its_end_e": 0.03, "reaction_energy_eV": {"r²SCAN+rVV10": -2.74, "rev-vdW-DF2": -2.12, "optB88-vdW": -2.14, "spread": "0.62 eV (23%)"}, "vibrations": "calculated", "log10_prefactor_per_second_at_250_C": 12.3, "notes_on_the_results": {"doubts": ["By r²SCAN+rVV10 at 250 °C its product mostly falls back, so its rate rests on the assumed further step, and would be higher if that is quicker, as when its parts move apart on the metal or one of them desorbs."]}}}, "SiO₂": {"whole_molecule": {"held_by": "2 bonds between its Hf and the face's O and 1 hydrogen bond between its I and the face's H", "shortest_distances_Å": {"its Hf to the face's O": 2.27, "its I to the face's H": 2.64}, "its_most_stretched_bond": "Hf–I, by 6%", "bader_charge_of_the_bound_molecule_e": -0.02, "binding_energy_eV": {"r²SCAN+rVV10": -1.35, "rev-vdW-DF2": -1.09, "optB88-vdW": -1.35, "HSE06-D3(BJ)": -1.64, "ωB97M-V": -1.52, "spread": "0.55 eV (41%)"}, "vibrations": "calculated", "desorption": {"log10_prefactor_per_second_at_250_C": 18.6, "log10_rate_constant_per_second": {"r²SCAN+rVV10": [3.4, 6.3, 8.3], "rev-vdW-DF2": [6.5, 8.8, 10.4], "optB88-vdW": [3.4, 6.3, 8.3], "HSE06-D3(BJ)": [0.0, 3.5, 5.9], "ωB97M-V": [1.4, 4.7, 6.9], "spread": [6.5, 5.3, 4.5]}}}, "fastest_reaction_by_r²SCAN+rVV10_at_250_C": {"equation": "O–H* + HfI₄ → O–HfI₃* + HI", "sort": "exchange of its I with the face's O–H", "lengths_at_its_top_Å": {"O–H, parting": 1.35, "H–I, forming": 1.8, "Hf–O, forming": 2.02}, "reaction_energy_with_the_by_product_in_the_gas_eV": {"r²SCAN+rVV10": -0.58, "rev-vdW-DF2": -0.41, "optB88-vdW": -0.64, "HSE06-D3(BJ)": -0.67, "ωB97M-V": -0.8, "spread": "0.39 eV (67%)"}, "the_same_with_the_product_settled_to_a_lower_form_which_the_rates_do_not_use_eV": {"r²SCAN+rVV10": -0.7, "rev-vdW-DF2": -0.58, "optB88-vdW": -0.75, "HSE06-D3(BJ)": -0.79, "ωB97M-V": -0.87, "spread": "0.29 eV (41%)"}, "desorption_barrier_of_the_by_product_eV": {"r²SCAN+rVV10": 0.32, "rev-vdW-DF2": 0.29, "optB88-vdW": 0.37, "HSE06-D3(BJ)": 0.41, "ωB97M-V": 0.3, "spread": "0.12 eV (38%)"}, "vibrations": "calculated", "log10_prefactor_per_second_at_250_C": 13.8}}}, "inhibitor_on_the_clean_surfaces": {"Cu(111)": {"cell": "0.88 nm², 64 atoms before the gas, 4×4 k-points and 540 eV", "whole_molecule": {"held_by": "1 bond between its O and the face's Cu", "shortest_distances_Å": {"its O to the face's Cu": 2.08}, "bader_charge_of_the_bound_molecule_e": -0.03, "binding_energy_eV": {"r²SCAN+rVV10": -0.67, "rev-vdW-DF2": -0.47, "optB88-vdW": -0.52, "spread": "0.20 eV (30%)"}, "vibrations": "calculated", "desorption": {"log10_prefactor_per_second_at_250_C": 16.1, "log10_rate_constant_per_second": {"r²SCAN+rVV10": [9.0, 10.4, 11.3], "rev-vdW-DF2": [11.4, 12.3, 12.9], "optB88-vdW": [10.8, 11.8, 12.5], "spread": [2.4, 1.9, 1.6]}}}, "fastest_reaction_by_r²SCAN+rVV10_at_250_C": {"equation": "AcOH → OAc* + H*, by O–H scission", "doubts": ["Some of these results are doubtful; see the notes after them."], "sort": "scission of its O–H bond", "lengths_at_its_top_Å": {"O–H, parting": 1.51}, "bader_charge_of_the_gas's_atoms_at_its_end_e": -0.95, "reaction_energy_eV": {"r²SCAN+rVV10": -1.16, "rev-vdW-DF2": -0.72, "optB88-vdW": -0.79, "spread": "0.44 eV (38%)"}, "vibrations": "calculated", "log10_prefactor_per_second_at_250_C": 13.1, "notes_on_the_results": {"doubts": ["By r²SCAN+rVV10 at 250 °C its H could return within a second, so its rate holds only if that H is carried off."]}}, "other_reactions": [{"equation": "AcOH → C₂H₃O₂* + H*, by C–H scission", "r²SCAN+rVV10": {"reaction_energy_eV": -0.23}}]}, "SiO₂": {"whole_molecule": {"held_by": "2 hydrogen bonds between its O and the face's H and 1 hydrogen bond between its H and the face's O", "shortest_distances_Å": {"its O to the face's H": 1.74, "its H to the face's O": 1.82}, "bader_charge_of_the_bound_molecule_e": 0.03, "binding_energy_eV": {"r²SCAN+rVV10": -1.1, "rev-vdW-DF2": -1.05, "optB88-vdW": -1.18, "HSE06-D3(BJ)": -1.12, "ωB97M-V": -1.06, "spread": "0.13 eV (12%)"}, "vibrations": "calculated", "desorption": {"log10_prefactor_per_second_at_250_C": 17.8, "log10_rate_constant_per_second": {"r²SCAN+rVV10": [5.9, 8.2, 9.7], "rev-vdW-DF2": [6.5, 8.7, 10.1], "optB88-vdW": [4.9, 7.4, 9.0], "HSE06-D3(BJ)": [5.7, 8.0, 9.6], "ωB97M-V": [6.4, 8.6, 10.0], "spread": [1.6, 1.3, 1.1]}}}, "fastest_reaction_by_r²SCAN+rVV10_at_250_C": {"equation": "OH* + AcOH → OAc* + H₂O", "sort": "condensation of its O–H with the face's O–H group", "lengths_at_its_top_Å": {"O–H, parting": 1.17, "Si–O, parting": 1.78, "H–O, forming": 1.22, "Si–O, forming": 1.84}, "reaction_energy_with_the_by_product_in_the_gas_eV": {"r²SCAN+rVV10": 0.02, "rev-vdW-DF2": 0.08, "optB88-vdW": -0.01, "HSE06-D3(BJ)": 0.03, "ωB97M-V": -0.02, "spread": "0.10 eV"}, "the_same_with_the_product_settled_to_a_lower_form_which_the_rates_do_not_use_eV": {"r²SCAN+rVV10": -0.14, "rev-vdW-DF2": -0.14, "optB88-vdW": -0.2, "HSE06-D3(BJ)": -0.17, "ωB97M-V": -0.16, "spread": "0.06 eV (43%)"}, "desorption_barrier_of_the_by_product_eV": {"r²SCAN+rVV10": 0.55, "rev-vdW-DF2": 0.53, "optB88-vdW": 0.59, "HSE06-D3(BJ)": 0.54, "ωB97M-V": 0.48, "spread": "0.11 eV (20%)"}, "vibrations": "calculated", "log10_prefactor_per_second_at_250_C": 12.2}, "other_reactions": [{"equation": "AcOH → OAc* + H*, by O–H scission, opening one of the face's Si–O bonds", "doubts": ["Its top is the highest structure on the lowest way through all that DFT's search calculated, and may be no true saddle.", "Some of these results are doubtful; see the notes after them."], "r²SCAN+rVV10": {"reaction_energy_eV": -0.92}, "notes_on_the_results": {"doubts": ["At 250 °C its product mostly falls back.", "Its top has no imaginary vibration among the atoms that were moved, so it's very flat, or needs more of the face to move."]}}]}}, "inhibitor_layers": {"Cu(111)": {"form": "a layer of C₂H₃O₂ from AcOH, held by O–Cu bonds (AcOH → C₂H₃O₂* + ½ H₂)", "molecules_in_the_cell": 10, "molecules_per_nm2": 6.7, "height_Å": 4.5, "bonds_to_the_face": {"O–Cu": {"for_each_molecule": 2.2, "mean_Å": 2.01}}, "share_of_the_face_hidden_from_above": 0.97, "widest_opening_from_above_Å": 0.6, "widest_opening_with_one_missing_Å": 2.1, "energy_of_adding_the_first_eV": {"r²SCAN+rVV10": -0.81, "rev-vdW-DF2": -0.52, "optB88-vdW": -0.62, "spread": "0.29 eV (36%)"}, "loss_by_heat": {"equation": "C₂H₃O₂* → C₂H₃O* + O*", "doubts": ["An acid's layer on a metal may also decompose by C–H scission, which wasn't searched, and so may go far sooner than this.", "Some of these results are doubtful; see the notes after them."], "reaction_energy_eV": {"r²SCAN+rVV10": 2.23, "rev-vdW-DF2": 2.28, "optB88-vdW": 2.32, "spread": "0.09 eV (4%)"}, "vibrations": "calculated and estimated", "log10_rate_of_crossing_its_top_per_molecule_per_second": {"r²SCAN+rVV10": [-14.0, -8.8, -5.3], "rev-vdW-DF2": [-14.0, -8.8, -5.3], "optB88-vdW": [-14.5, -9.2, -5.6], "spread": [0.5, 0.4, 0.3]}, "notes_on_the_results": {"doubts": ["By r²SCAN+rVV10 at 250 °C its product mostly falls back, so its rate of crossing is an upper limit on its decomposing by this path.", "In C₂H₃O₂* → C₂H₃O* + O* nothing was followed to the gas. Its products lie where the path ended, which may be far above their lowest places. So the molecule may decompose nearly as fast as it crosses that top.", "At the top of C₂H₃O₂* → CH₃* + CO₂ one of the face's Cu atoms is pulled 3.0 Å out of it. The top's energy includes that, so it isn't the reaction's on a flat face."]}}, "loss_by_H₂O": {"equation": "C₂H₃O₂* + H₂O → AcOH + OH*", "doubts": ["Some of these results are doubtful; see the notes after them."], "reaction_energy_with_the_by_product_in_the_gas_eV": {"r²SCAN+rVV10": 0.68, "rev-vdW-DF2": 0.58, "optB88-vdW": 0.72, "spread": "0.14 eV (21%)"}, "vibrations": "calculated", "log10_rate_per_molecule_per_second": {"r²SCAN+rVV10": [-0.4, 0.9, 1.3], "rev-vdW-DF2": [-1.0, -0.6, -0.3], "optB88-vdW": [-1.1, -0.4, -0.1], "spread": [0.7, 1.5, 1.6]}, "notes_on_the_results": {"doubts": ["This is of H₂O's binding. The face has rearranged under the bound molecule, in that 2 of its Cu–O bonds parted. The binding includes that, and no barrier to it was searched for."]}}}, "SiO₂": {"form": "a layer of C₂H₃O₂ from AcOH, held by O–Si bonds, in place of some of the face's OH (AcOH + OH* → C₂H₃O₂* + H₂O)", "molecules_in_the_cell": 5, "molecules_per_nm2": 3.4, "height_Å": 2.2, "bonds_to_the_face": {"O–Si": {"for_each_molecule": 1.0, "mean_Å": 1.65}}, "hydrogen_bonds": {"the face's O–H to its O": {"for_each_molecule": 0.2, "mean_Å": 1.73}}, "share_of_the_face_hidden_from_above": 0.6, "widest_opening_from_above_Å": 4.5, "widest_opening_with_one_missing_Å": 7.0, "face's_protons_left_in_the_cell": {"O–H": 1}, "energy_of_adding_the_first_eV": {"r²SCAN+rVV10": -0.14, "rev-vdW-DF2": -0.14, "optB88-vdW": -0.2, "HSE06-D3(BJ)": -0.17, "ωB97M-V": -0.16, "spread": "0.06 eV (43%)"}, "loss_by_heat": {"equation": "C₂H₃O₂* + H* → AcOH", "doubts": ["Some of these results are doubtful; see the notes after them."], "reaction_energy_with_the_by_product_in_the_gas_eV": {"r²SCAN+rVV10": 1.58, "rev-vdW-DF2": 1.35, "optB88-vdW": 1.54, "HSE06-D3(BJ)": 1.57, "ωB97M-V": 1.6, "spread": "0.25 eV (16%)"}, "vibrations": "calculated", "log10_rate_per_molecule_per_second": {"r²SCAN+rVV10": [0.2, 3.3, 5.2], "rev-vdW-DF2": [2.6, 4.8, 6.3], "optB88-vdW": [0.8, 3.9, 5.8], "HSE06-D3(BJ)": [0.0, 2.8, 4.6], "ωB97M-V": [0.0, 3.3, 5.2], "spread": [2.6, 2.0, 1.7]}, "notes_on_the_results": {"doubts": ["The step C₂H₃O₂* + H* → AcOH uses up a cell's 1 remaining acidic H, so by itself it can take at most 1 of its 5 molecules, and only thins the layer.", "The layer is crowded, in that its weakest molecule gains 0.3 eV less than a lone one in r²SCAN+rVV10. Any one molecule's loss can relieve that, so a fast loss may only thin the layer."]}}, "loss_by_H₂O": {"equation": "C₂H₃O₂* + H₂O → AcOH + OH*", "doubts": ["Some of these results are doubtful; see the notes after them."], "reaction_energy_with_the_by_product_in_the_gas_eV": {"r²SCAN+rVV10": 0.1, "rev-vdW-DF2": 0.1, "optB88-vdW": 0.23, "HSE06-D3(BJ)": 0.15, "ωB97M-V": 0.18, "spread": "0.13 eV (130%)"}, "vibrations": "calculated", "log10_rate_per_molecule_per_second": {"r²SCAN+rVV10": [2.2, 2.0, 1.9], "rev-vdW-DF2": [1.5, 1.4, 1.3], "optB88-vdW": [1.3, 1.3, 1.2], "HSE06-D3(BJ)": [0.7, 0.7, 0.8], "ωB97M-V": [-0.1, 0.1, 0.3], "spread": [2.3, 1.9, 1.6]}, "notes_on_the_results": {"doubts": ["One of its bonds parts where no saddle was located, so its saddle is that of another stage.", "The layer is crowded, in that its weakest molecule gains 0.3 eV less than a lone one in r²SCAN+rVV10. Any one molecule's loss can relieve that, so a fast loss may only thin the layer."]}}}}, "precursor_on_a_full_layer": {"Cu(111)": {"cell": "1.48 nm², with 178 atoms in the slab and its layer, 2×2 k-points and a cutoff of 540 eV", "whole_molecule": {"held_by": "no bond or hydrogen bond, going by distances", "shortest_distances_Å": {"its I to an inhibitor's H": 3.27}, "height_of_its_Hf_above_the_undisturbed_layer's_highest_heavy_atom_Å": 3.9, "bader_charge_of_the_bound_molecule_e": 0.01, "binding_energy_eV": {"r²SCAN+rVV10": -0.45, "rev-vdW-DF2": -0.38, "optB88-vdW": -0.58, "spread": "0.20 eV (44%)"}, "vibrations": "estimated", "desorption": {"log10_rate_constant_per_second": {"r²SCAN+rVV10": ["at once", "at once", "at once"], "rev-vdW-DF2": ["at once", "at once", "at once"], "optB88-vdW": [12.2, "at once", "at once"]}}}}, "SiO₂": {"note": "These take the layer as given, though r²SCAN+rVV10 doesn't show it to stay at 150 or 250 or 350 °C.", "whole_molecule": {"held_by": "bonding of its Hf to an inhibitor's O", "shortest_distances_Å": {"its Hf to an inhibitor's O": 2.18}, "height_of_its_Hf_above_the_undisturbed_layer's_highest_heavy_atom_Å": -0.1, "bader_charge_of_the_bound_molecule_e": -0.02, "binding_energy_eV": {"r²SCAN+rVV10": -1.51, "rev-vdW-DF2": -1.22, "optB88-vdW": -1.5, "HSE06-D3(BJ)": -1.72, "ωB97M-V": -1.71, "spread": "0.50 eV (33%)"}, "vibrations": "estimated", "desorption": {"log10_prefactor_per_second_at_250_C": 17.7, "log10_rate_constant_per_second": {"r²SCAN+rVV10": [0.4, 3.7, 5.9], "rev-vdW-DF2": [3.8, 6.5, 8.3], "optB88-vdW": [0.5, 3.8, 6.0], "HSE06-D3(BJ)": [-2.1, 1.7, 4.2], "ωB97M-V": [-2.0, 1.8, 4.3], "spread": [5.9, 4.8, 4.1]}}}, "fastest_reaction_by_r²SCAN+rVV10_at_250_C": {"equation": "O–H* + HfI₄ → O–HfI₃* + HI", "doubts": ["Some of these results are doubtful; see the notes after them."], "sort": "exchange of its I with the face's O–H", "lengths_at_its_top_Å": {"O–H, parting": 0.96, "H–I, forming": 3.96, "Hf–O, forming": 2.46}, "reaction_energy_with_the_by_product_in_the_gas_eV": {"r²SCAN+rVV10": -0.6, "rev-vdW-DF2": -0.35, "optB88-vdW": -0.56, "HSE06-D3(BJ)": -0.66, "ωB97M-V": -0.86, "spread": "0.51 eV (85%)"}, "desorption_barrier_of_the_by_product_eV": {"r²SCAN+rVV10": 0.45, "rev-vdW-DF2": 0.36, "optB88-vdW": 0.52, "HSE06-D3(BJ)": 0.56, "ωB97M-V": 0.53, "spread": "0.20 eV (44%)"}, "vibrations": "calculated and from the clean face and estimated", "log10_prefactor_per_second_at_250_C": 13.1, "notes_on_the_results": {"doubts": ["Its saddle wasn't followed down to the reactants and the products."]}}, "other_reactions": [{"equation": "[C₂H₃O₂]* + HfI₄ → I* + [C₂H₃O₂]HfI₃, where the inhibitor's group is in square brackets", "r²SCAN+rVV10": {"reaction_energy_with_the_by_product_in_the_gas_eV": 0.24}}]}}, "precursor_on_a_layer_with_one_molecule_missing": {"Cu(111)": {"cell": "1.48 nm², with 171 atoms in the slab and its layer, 2×2 k-points and a cutoff of 540 eV", "whole_molecule": {"held_by": "no bond or hydrogen bond, going by distances", "shortest_distances_Å": {"its I to an inhibitor's O": 3.2}, "height_of_its_Hf_above_the_undisturbed_layer's_highest_heavy_atom_Å": 2.4, "bader_charge_of_the_bound_molecule_e": 0.06, "binding_energy_eV": {"r²SCAN+rVV10": -0.73, "rev-vdW-DF2": -0.58, "optB88-vdW": -0.84, "spread": "0.26 eV (36%)"}, "vibrations": "estimated", "desorption": {"log10_prefactor_per_second_at_250_C": 17.8, "log10_rate_constant_per_second": {"r²SCAN+rVV10": [10.4, 11.9, 12.8], "rev-vdW-DF2": [12.2, "at once", "at once"], "optB88-vdW": [9.0, 10.7, 11.9], "spread": [3.2, null, null]}}}}, "SiO₂": {"note": "These take the layer as given, though r²SCAN+rVV10 doesn't show it to stay at 150 or 250 or 350 °C.", "whole_molecule": {"held_by": "bonding of its Hf to an inhibitor's O", "shortest_distances_Å": {"its Hf to an inhibitor's O": 2.19}, "height_of_its_Hf_above_the_undisturbed_layer's_highest_heavy_atom_Å": 0.0, "bader_charge_of_the_bound_molecule_e": -0.02, "binding_energy_eV": {"r²SCAN+rVV10": -1.39, "rev-vdW-DF2": -1.11, "optB88-vdW": -1.37, "HSE06-D3(BJ)": -1.59, "ωB97M-V": -1.58, "spread": "0.48 eV (35%)"}, "vibrations": "estimated", "desorption": {"log10_prefactor_per_second_at_250_C": 18.2, "log10_rate_constant_per_second": {"r²SCAN+rVV10": [1.2, 4.4, 6.6], "rev-vdW-DF2": [4.5, 7.2, 8.9], "optB88-vdW": [1.4, 4.6, 6.8], "HSE06-D3(BJ)": [-1.2, 2.6, 5.1], "ωB97M-V": [-1.1, 2.6, 5.1], "spread": [5.7, 4.6, 3.8]}}}, "other_reactions": [{"equation": "[C₂H₃O₂]* + HfI₄ → I* + [C₂H₃O₂]HfI₃, where the inhibitor's group is in square brackets", "doubts": ["Some of these results are doubtful; see the notes after them."], "r²SCAN+rVV10": {"reaction_energy_with_the_by_product_in_the_gas_eV": 0.27}, "notes_on_the_results": {"doubts": ["In the learned potential its products didn't keep the equation's bonds while they lay together on the surface, so only their energy apart is given.", "Other bonds changed too, or an inhibitor was pushed up, and the energies include that."]}}]}}, "comparison": {"about": "These are calculated steps on ideal slabs, and no forecast of whether or where a film grows, even where the methods agree. A rule that we built on such steps called 22 of 50 published cases of selective deposition rightly (44%), where always saying “no selectivity” gets 25. What follows comes from the same states as the rates above. The precursor's uptake is how often an empty site gains it for at least a second. Where the bound molecule stays that long, every collision is assumed to count, less any that a calculated saddle before that state turns back. Otherwise it's the collisions times the chance of its likeliest reaction that leaves its central atom there. It has a range where a product can fall back or carry that atom off, or where the whole molecule, if it ignored its neighbours, would fill most sites but leaves within a second, as the further step that uses that state up takes a second or no time. Where r²SCAN+rVV10 has a by-product leave within that second, its calculated exit is the further step, and gives no range. By our own criterion the inhibitor stays where a lone molecule takes the layer's form within 100 s at 100 Pa, and then can't return to the gas within a second. A form that loses an H to a metal, or an acidic one to a bare metallic nitride's N or a metal's adsorbed O (whose hop to the metal is assumed), stays instead unless it's over 0.2 eV uphill in free energy, with that H adsorbed or gone as H₂ at 0.1 Pa, and always where we lack the H's energy. The layer is then taken to be complete, unless heat removes one of its molecules, or takes one over the top of a scission on a metal (other than a β hydrogen's), within a second, which may only thin it, and the precursor then has no rate. Nor has it where a form that wouldn't last crosses such a top, or loses one of two fragments other than H, sooner than it returns to the gas. Otherwise, where no form stays the surface is taken to be clean, though a few molecules may still break there, and where only another form does, whose layer wasn't calculated, the precursor has no rate. A layer is full by our own cut-off on what a further molecule gains, and a missing molecule's site is as it was before the inhibitor came. Further bonds, cross-links and reactions of a molecule's leftover ligands are left out, and only a few sorts of loss were searched. A form that has given off a by-product is assumed not to return, though on a hydroxylated oxide it might, by taking a neighbouring OH's proton.", "the_inhibitor's_fate": {"Cu(111)": {"note": "These leave out a possible way of decomposing, which wasn't searched.", "r²SCAN+rVV10": ["stays", "stays", "stays"], "rev-vdW-DF2": ["stays", "stays", "stays but may not fill its layer"], "optB88-vdW": ["stays", "stays", "stays"]}, "SiO₂": {"r²SCAN+rVV10": ["is thinned by heat", "is thinned by heat", "is thinned by heat"], "rev-vdW-DF2": ["is thinned by heat", "is thinned by heat", "is thinned by heat"], "optB88-vdW": ["is thinned by heat", "is thinned by heat", "is thinned by heat"], "HSE06-D3(BJ)": ["stays", "is thinned by heat", "is thinned by heat"], "ωB97M-V": ["is thinned by heat", "is thinned by heat", "is thinned by heat"]}}, "log10_of_the_precursor's_uptake_on_Cu(111)_over_that_on_SiO₂": {"without the inhibitor": {"r²SCAN+rVV10": [0.0, 0.0, 0.0], "rev-vdW-DF2": [0.0, 0.0, -0.8], "optB88-vdW": [0.0, 0.0, -0.8], "spread": [0.0, 0.0, 0.8]}}, "at_250_C": {"the inhibitor": "By r²SCAN+rVV10, on Cu(111) the inhibitor stays, and on SiO₂ it is thinned by heat. On Cu(111) the layer's form lasts only if the H that it loses is carried off. On Cu(111) H₂O removes a better-held molecule of the layer in about 10^-1 s (C₂H₃O₂* + H₂O → AcOH + OH*, +0.7 eV). What that leaves can differ from the calculated gap. On Cu(111) the layer may decompose far sooner than calculated, by a scission that wasn't searched. On SiO₂ heat removes a better-held molecule of the layer in about 10^-3 s (C₂H₃O₂* + H* → AcOH, +1.6 eV), but that uses up the acidic H, and so only thins it. What that leaves can differ from the calculated gap. On SiO₂ H₂O removes a better-held molecule of the layer in very roughly 10^-2 s (C₂H₃O₂* + H₂O → AcOH + OH*, +0.1 eV). What that leaves can differ from the calculated gap.", "without the inhibitor": "By r²SCAN+rVV10, on Cu(111) the precursor binds by 2.8 eV and stays, and is assumed to be taken up at every collision, which is an upper limit, as any barrier on its way in is left out. On SiO₂ the precursor is taken up by reacting (O–H* + HfI₄ → O–HfI₃* + HI), at about 10^4 s⁻¹. Its calculated uptake is within tenfold on the two by all 3 methods. It's over 1 s⁻¹ on both by all 3 methods."}}}